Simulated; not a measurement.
{"material": "amorphous Si₄₅As₆Se₄₉", "nominal_atomic_percent": {"As": 6.0, "Se": 49.0, "Si": 45.0}, "how_its_cells_were_made": "A learned potential (a NEP) cooled 6 melts of about 100 atoms (starting temperature 1200 K) at 0.7 K/ps, under 0.3 GPa, and another, PET-MAD, annealed them. VASP, in r²SCAN+rVV10 without spin, then relaxed each glass's atoms and volume at 0 K. The melts were cooled under a load, which was chosen to bring six trial glasses near their measured densities. So fast a quench leaves more disorder than a real glass has, and the composition may really crystallise or unmix.", "cells": 6, "density": {"method": "The volume that VASP's r²SCAN+rVV10 gave after the learned potential's quench.", "known_error": "It was about 4% under the measured density in 32 chalcogenide glasses and films.", "g_per_cm3": 3.32}, "thermal_conductivity": {"method": "Calculated by the harmonic theory of Allen and Feldman, in r²SCAN+rVV10 without spin, by our plane-wave PAW DFT code. That relaxed each cell's atoms again at its volume, to 0.003 eV/Å, and found its force constants by perturbation theory, at 300 eV and Γ. They were interpolated to 4×4×4 wavevectors, with the long-ranged forces of the Born charges. A mode's diffusivity sums its couplings to the others by the heat flux, and we gave that sum's delta function a Gaussian's standard deviation of 0.58 to 0.6 meV, which is four spacings of the lower half of the modes. The modes have Bose–Einstein statistics, and the structure is frozen at every temperature. Anharmonicity, the long free paths of sound waves, any electrons' heat and a film's interfaces are left out.", "known_error": "It usually reads low, and it failed its check on changes. For about 35 chalcogenide glasses and films at room temperature, it gave a median of about 0.75 of the measured value, and 0.6 to 1.15 for eight in ten. Most bulk selenides read about 0.7, as did Ge₂Sb₂Te₅, the best-measured film, while one laboratory's films and two Te-rich glasses mostly read high. It followed the changes among bulk Ge–Ga–Se glasses, but among like tellurides it did worse than assuming none. Other temperatures are unchecked, and many such glasses soften or crystallise below 600 K.", "numerical_tests": "In tests on about ten chalcogenide cells, another k-point moved the value at 300 K by up to 4%, and the recommended 500 eV by about 1% at most. Leaving out the Born charges' forces lowered it by 2 to 6%. VASP's force constants, with our own sum, gave 7% more in one cell. Twice the atoms moved GeSe₂'s by −1 ± 3%.", "at_300_k_w_per_m_k": 0.204, "its_standard_error_over_the_cells": 0.004, "by_cell_at_300_k_w_per_m_k": {"1": 0.194, "2": 0.209, "3": 0.195, "4": 0.218, "5": 0.207, "6": 0.2}, "thermal_diffusivity_at_300_k_mm2_per_s": 0.157, "by_temperature_w_per_m_k": {"100 K": 0.159, "150 K": 0.18, "200 K": 0.192, "250 K": 0.199, "300 K": 0.204, "400 K": 0.209, "500 K": 0.212, "600 K": 0.213}}, "minimum_thermal_conductivity": {"method": "Cahill and Pohl's formula, for comparison, with the speeds of sound from Voigt's averages of VASP's r²SCAN+rVV10 elastic constants. For those a learned potential proposed how the ions follow a strain.", "known_error": "It reads high. For about 35 chalcogenides, the value at 300 K was a median 1.3 times the measured one, and 1.1 to 2.1 for eight in ten. Such cells' Young's moduli average about 14% under the measured ones, so the speeds are probably a little low.", "longitudinal_and_transverse_speeds_km_per_s": [3.29, 1.86], "at_300_k_w_per_m_k": 0.41, "at_high_temperature_w_per_m_k": 0.42}, "thermodynamics": {"method": "Our harmonic sums over the same r²SCAN+rVV10 modes of our DFT code, at constant volume.", "known_error": "They weren't checked against measurements. They leave out anharmonicity, expansion, the glass transition and the configurational entropy.", "heat_capacity_j_per_g_k": {"100 K": 0.23, "150 K": 0.298, "200 K": 0.343, "250 K": 0.372, "300 K": 0.391, "400 K": 0.413, "500 K": 0.424, "600 K": 0.431}, "vibrational_entropy_at_300_k_j_per_k_and_mole_of_atoms": 31.2, "zero_point_energy_mev_per_atom": 43.0}, "vibrations": {"method": "Our sums over the same harmonic r²SCAN+rVV10 modes and Allen–Feldman diffusivities of our DFT code, with the cells pooled. A participation ratio is 1 where all atoms share a mode's energy equally.", "known_error": "They weren't checked against measurements. In four cells of various glasses, VASP's wavenumbers agreed within about 5 cm⁻¹ (root mean square). So small a cell describes the lowest band poorly, and overstates a localised mode's participation ratio.", "columns": ["per cent of the modes", "their mean diffusivity in mm²/s", "per cent of the conductivity at 300 K", "their mean participation ratio at Γ", "per cent of the infrared intensity at Γ, by the Born charges of every cell"], "by_wavenumber_per_cm": {"0 to 50": [8.1, 0.428, 25.1, 0.28, 0.3], "50 to 100": [18.8, 0.24, 32.3, 0.33, 1.4], "100 to 150": [16.9, 0.165, 19.6, 0.38, 2.0], "150 to 200": [8.9, 0.103, 6.3, 0.31, 3.3], "200 to 250": [7.1, 0.056, 2.6, 0.19, 4.2], "250 to 300": [3.8, 0.056, 1.3, 0.16, 7.2], "300 to 350": [5.9, 0.038, 1.3, 0.13, 16.0], "350 to 400": [8.6, 0.094, 4.5, 0.18, 39.4], "400 to 450": [10.5, 0.084, 4.6, 0.19, 16.5], "450 to 500": [8.7, 0.049, 2.1, 0.14, 8.2], "500 to 550": [2.7, 0.012, 0.1, 0.06, 1.4], "550 to 600": [0.1, 0.0, 0.0, 0.03, 0.0]}}, "dielectric_response": {"method": "Perturbation theory in r²SCAN+rVV10 by our DFT code, on one shifted k-point, with the ions' part from the harmonic modes at Γ. One soft mode can dominate that part in a cell, so these are medians over every cell.", "known_error": "These weren't checked against measurements, and defect levels in a quenched cell's gap can inflate them. In 99 chalcogenide cells the electronic constant was a median 6% above that of a method in VASP, and the static one 9%.", "electronic_dielectric_constant": 6.47, "static_dielectric_constant": 8.28, "mean_born_charges_e": {"As": -0.53, "Se": -1.3, "Si": 1.48}}, "run_times": ["r²SCAN+rVV10 relaxation, perturbation theory with a field and Allen–Feldman sums in our DFT code, 6 runs (100 atoms): 611 to 722 s each on 16 vCPUs (AMD EPYC)."]}